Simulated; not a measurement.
{"formula": "Ti9C4O2", "space_group": "P-3c1", "property": "plasma frequency and Fermi velocity", "method": {"name": "r²SCAN", "program": "The DFT code and BoltzTraP2 26.3.1", "known_error": "In our tests on 28 metals, its plasma frequencies missed the measured ones by 13% in the median and were mostly too high, most of all in the magnets Fe and FeSn, at 1.7 and 2.6 times the measured."}, "notes": ["BoltzTraP2 interpolated the bands from 9798 irreducible k-points. The sums over the Fermi surface are at 300 K, without spin–orbit coupling. The plasma frequency is Drude's, unscreened. All electrons are taken to have one mean free path λ, which isn't calculated. Correlations that make electrons heavier are left out.", "These are the figures of the magnetic order that is given, and can change much with that order."], "caution": "The crystal's structure or ground state is in some doubt; see the notes after the results.", "structure": {"cell": {"a": 5.249, "c": 14.631}, "sites": [["Ti", "6f", 0.3246, 0, 0.25], ["Ti", "12g", 0.0118, 0.3434, 0.5821], ["C", "4d", "1/3", "2/3", 0.1746], ["C", "4d", "1/3", "2/3", 0.4928], ["O", "4c", 0, 0, 0.1623]], "relaxed_in": "r²SCAN", "starting_structure": "a calculated one from the Alexandria database"}, "values": {"plasma_frequency_eV": 2.2, "rms_fermi_velocity_1e5_m_per_s": 1.76, "resistivity_times_mean_free_path_1e-16_ohm_m2": 19.8, "lowest_plasma_frequency_eV": 2.19, "highest_plasma_frequency_eV": 2.23, "resistivity_times_mean_free_path_along_best_axis_1e-16_ohm_m2": 19.6, "resistivity_times_mean_free_path_along_worst_axis_1e-16_ohm_m2": 19.9, "spin_polarisation_of_current_percent": -2}, "ground_state": {"method": "r²SCAN", "program": "dft", "energy_above_hull_meV_per_atom": 91, "magnetic_order": "ferromagnetic", "kind_of_order_is_decided_in_this_method": false}, "notes_on_the_results": {"notes": ["The plasma frequency is 2.19 eV in the ab plane and 2.23 along c, with a root mean square of 2.20.", "The resistivity times λ is 19.9 × 10⁻¹⁶ Ω m² in the ab plane and 19.6 along c, with a harmonic mean of 19.8.", "The mean plasma frequency is 1.54 eV for the majority spin and 1.57 eV for the minority spin, which add in squares. In these sums the two spins have 0.29 and 0.41 states per eV and atom, with root-mean-square velocities of 1.92 and 1.64 × 10⁵ m/s. With one relaxation time, the current's spin polarisation is 2%, in favour of the minority spin.", "The remaining notes are on the crystal's structure and ground state.", "The magnetic order is undecided, since the lowest states are too close to rank with confidence. DFT often gives a metal weak moments that the real one lacks, so this one's may not be real."]}, "run_times": {"this_property": ["r²SCAN single point with band energies, 46 runs (30 atoms, 400 k-points, spin-polarised): from 56 s (bands at 31 k-points) to 3.8 min (bands at 320 k-points) on 16 vCPUs, summing to 1.7 h.", "BoltzTraP2, band interpolation and Boltzmann transport, 5 runs (30 atoms): from 4 s (29 bands, 31 irreducible k-points) to 22 s (31 bands, 1,387 irreducible k-points) on 4 vCPUs (AMD EPYC), summing to 41 s.", "BoltzTraP2, band interpolation and Boltzmann transport, 2 runs (30 atoms, 31 bands): 75 s (3,850 irreducible k-points) and 6.3 min (9,798 irreducible k-points) on 32 vCPUs.", "Together these used 32 vCPU-hours."]}}